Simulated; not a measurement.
{"formula": "Cd4SeS3", "space_group": "R3m", "property": "effective masses", "method": {"name": "r²SCAN+rVV10 without spin–orbit coupling or phonons, as the bare bands' conductivity masses, averaged over each edge's carriers at 300 K", "program": "The DFT code and BoltzTraP2 26.3.1", "known_error": "In our tests against HSE06 with spin–orbit coupling, r²SCAN's mean masses were 8% off for the electrons of 12 semiconductors and 13% off for the holes of nine, which were mostly too light."}, "notes": ["A carrier's mass is the harmonic mean over directions.", "The distance to the next band is the least at one k-point, among the states within 0.1 eV of the edge.", "Spin–orbit coupling splits a degenerate valence top, and can make the holes' density-of-states mass lighter.", "The remaining notes are on the crystal's structure and ground state.", "The gap in r²SCAN+rVV10 is typically 20 to 30% too narrow, by our tests."], "caution": "The crystal's structure or ground state is in some doubt; see the notes after the results.", "values": {"electron_mass_mₑ": 0.15, "electron_masses_by_direction_mₑ": {"in the ab plane": 0.14, "along c": 0.15}, "electron_density_of_states_mass_mₑ": 0.14, "effective_density_of_conduction_states_at_300_K_per_cm3": 1.3e+18, "conduction_bottom_at": "Γ", "distance_to_the_next_conduction_band_eV": 1.42, "hole_mass_mₑ": 1.0, "hole_masses_by_direction_mₑ": {"in the ab plane": 0.69, "along c": 29}, "hole_density_of_states_mass_mₑ": 2.2, "effective_density_of_valence_states_at_300_K_per_cm3": 8.1e+19, "valence_top_at": "Γ", "distance_to_the_next_valence_band_eV": 0.0}, "structure": {"cell": {"a": 4.179, "c": 40.997}, "sites": [["Cd", "3a", 0, 0, 0], ["Cd", "3a", 0, 0, 0.2447], ["Cd", "3a", 0, 0, 0.4964], ["Cd", "3a", 0, 0, 0.7481], ["Se", "3a", 0, 0, 0.3091], ["S", "3a", 0, 0, 0.0617], ["S", "3a", 0, 0, 0.5582], ["S", "3a", 0, 0, 0.8099]], "relaxed_in": "r²SCAN+rVV10", "starting_structure": "a calculated one from the Alexandria database"}, "ground_state": {"method": "r²SCAN+rVV10", "program": "dft", "energy_above_hull_meV_per_atom": 7, "magnetic_order": "none"}, "notes_on_the_results": {"notes": ["Two bands meet at the valence top.", "The remaining notes are on the crystal's structure and ground state.", "Another structure of this formula, one from Alexandria in space group Pmn2_1, lies 5 meV per atom below the crystal."]}, "run_times": {"this_property": ["r²SCAN+rVV10 single point with band energies, 2 runs (8 atoms, 64 k-points): 16 s (bands at 1 k-point) and 35 s (bands at 30 k-points) on 4 vCPUs.", "r²SCAN+rVV10 single point with band energies, 5 runs (8 atoms, 64 k-points): from 13 s (bands at 90 k-points) to 40 s (bands at 320 k-points) on 16 vCPUs, summing to 2.2 min.", "BoltzTraP2, band interpolation and Boltzmann transport (8 atoms, 5 bands, 354 irreducible k-points): 10 s on 4 vCPUs (AMD EPYC).", "Together these used 40 vCPU-minutes."]}}